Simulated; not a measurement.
{"formula": "Hf4C3N", "space_group": "R-3m", "property": "electric field gradients and quadrupole couplings", "method": {"name": "r²SCAN", "program": "dft", "known_error": "In our tests on 74 crystals, 83 quadrupole couplings of various elements lay typically 10% from the measured ones, and within 25% four times in five, though small ones can be far off."}, "notes": ["The gradients are for atoms at rest. Vzz is the tensor's principal value of largest size. A coupling is the size of eQVzz/h, for the isotope's tabulated quadrupole moment Q (Stone, IAEA, INDC(NDS)-0833, 2021). A site's number counts its element's sites in the structure's order.", "Spin–orbit coupling is left out, which can move the gradients at and beside Hf. In our tests it moved some heavy elements' by next to nothing, and Bi's in Bi₂Se₃ by over half."], "structure": {"cell": {"a": 3.266, "c": 31.946}, "sites": [["Hf", "6c", 0, 0, 0.1238], ["Hf", "6c", 0, 0, 0.3745], ["C", "3a", 0, 0, 0], ["C", "6c", 0, 0, 0.2482], ["N", "3b", 0, 0, 0.5]], "relaxed_in": "r²SCAN", "starting_structure": "a calculated one from the Materials Project"}, "values": {"sites": {"Hf1": {"Vzz_1e21_V_per_m2": 3.73, "asymmetry": 0.0, "isotope": "177Hf", "quadrupole_coupling_size_MHz": 304, "highest_NQR_line_MHz": 65.1}, "Hf2": {"Vzz_1e21_V_per_m2": 0.11, "asymmetry": 0.0, "isotope": "177Hf", "quadrupole_coupling_size_MHz": 8.92, "highest_NQR_line_MHz": 1.91}, "C1": {"Vzz_1e21_V_per_m2": 0.46, "asymmetry": 0.0}, "C2": {"Vzz_1e21_V_per_m2": 0.26, "asymmetry": 0.0}, "N": {"Vzz_1e21_V_per_m2": -0.96, "asymmetry": 0.0, "Vzz_axis": "along c", "isotope": "14N", "quadrupole_coupling_size_MHz": 0.476, "highest_NQR_line_MHz": 0.357}}}, "ground_state": {"method": "r²SCAN", "program": "dft", "energy_above_hull_meV_per_atom": 8, "magnetic_order": "none"}, "notes_on_the_results": {"notes": ["By Löwdin's projections, N's p orbital along the axis of Vzz holds 1.44 electrons, and the two across it 1.42 each on average. These counts move charge from anions to cations, so they compare only between sites with like neighbours, and to about 0.03 electron. In our tests an imbalance of under 0.2 electron followed the gradient poorly.", "At Hf1, Hf2, C1 and C2, a coarser mesh of k-points may change the gradient by up to a quarter, or by 0.04 × 10²¹ V/m² where it is small."]}, "run_times": {"this_property": ["r²SCAN single point with electric field gradients (8 atoms, 4,563 k-points): 22 s on 16 vCPUs (AMD EPYC).", "r²SCAN single point with electric field gradients (8 atoms, 2,000 k-points): 27 s on 4 vCPUs (AMD EPYC).", "r²SCAN single point (8 atoms, 1,024 k-points): 24 s on 4 vCPUs (Intel Xeon).", "Together these used 9.3 vCPU-minutes."]}}